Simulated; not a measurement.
{"formula": "TlBS3", "space_group": "P2_1/c", "property": "refractive index and optical absorption", "method": {"name": "r²SCAN by independent particles, moved to HSE06's gap, without excitons, local fields, phonons or spin–orbit coupling", "program": "dft", "known_error": "In our tests on 54 crystals with direct gaps over 1.2 eV, it missed the refractive index measured below the gap by 3% on average, while Abbe numbers were about a quarter too high, and absorption near the edge was often only half the measured."}, "notes": ["If p, d or f levels of Tl form a band edge, spin–orbit coupling mixes them, which can brighten a weak or forbidden transition, though not one that parity forbids, and can shrink the spread between polarisations.", "The onsets share the error of HSE06's gap. In our tests on 150 semiconductors to which it gave 1 to 4 eV, HSE06 missed the measured gap by 0.3 eV on average, and was up to about 1 eV too narrow in ionic ones.", "Coordinates of k are in the reciprocal axes of the conventional cell.", "The remaining notes are on the crystal's structure and ground state.", "The gap in r²SCAN is typically 20 to 30% too narrow, by our tests.", "With spin–orbit coupling a gap in r²SCAN is usually too narrow, so it needn't be nearer the real one than the gap without."], "caution": "Some of these results are doubtful; see the notes after them.", "values": {"refractive_index_at_long_wavelengths": 2.43, "electronic_permittivity": 5.89, "refractive_index_at_589_nm": 2.57, "refractive_index_at_589_nm_by_polarisation": {"along a": 2.49, "along b": 2.55, "perpendicular to the ab plane": 2.68}, "birefringence_at_long_wavelengths": 0.179, "birefringence_at_589_nm": 0.191, "abbe_number": 11, "onset_of_direct_absorption_at_1_per_μm_eV": 2.98, "onset_above_band_gap_eV": 0.4, "onset_of_direct_absorption_at_10_per_μm_eV": 3.27, "direct_absorption_at_589_nm_per_μm": 0, "efficiency_of_an_ideal_solar_cell_0.5_μm_thick_by_direct_absorption_percent": 4.5}, "structure": {"cell": {"a": 6.954, "b": 11.937, "c": 5.796, "beta": 113.43}, "sites": [["Tl", "4e", 0.2485, 0.087, 0.2737], ["B", "4e", 0.1997, 0.7298, 0.1416], ["S", "4e", 0.0347, 0.6967, 0.7973], ["S", "4e", 0.31, 0.5962, 0.3299], ["S", "4e", 0.4441, 0.6816, 0.6694]], "relaxed_in": "r²SCAN", "starting_structure": "a measured one from the Crystallography Open Database"}, "ground_state": {"method": "r²SCAN", "program": "dft", "energy_above_hull_meV_per_atom": 8, "magnetic_order": "none"}, "notes_on_the_results": {"notes": ["Every transition is moved up by 0.64 eV, which makes the least direct gap 2.80 eV, as in HSE06. The band gap in HSE06 is 2.58 eV, and without phonons nothing is absorbed between the two.", "The transition across r²SCAN's least direct gap, at a point near k = (0.05, 0, 0.25), is weak: its Kane energy 2|p|²/m is 0.08 eV, as a mean over polarisations. The first transition at that point whose mean Kane energy is 1 eV or more lies 1.60 eV higher.", "Some polarisation reaches 1 per μm at 2.94 eV, and at 3.07 eV all of them do, a spread of 0.13 eV. The first polarisation lies at 25° from c and the last at 56° from a, 82° apart.", "Up to 10 eV, the mean ε₂, smoothed, has peaks of 7.9 at 5.2 eV and 8.8 at 6.6 eV.", "Sunlight (AM1.5G) offers 5.2 mA/cm² above the band gap of 2.58 eV, of which a film 500 nm thick on a mirror, with no reflection at its front, absorbs 2.2 by direct transitions. With only the radiative loss of a perfect absorber with that gap, a film's efficiency would be 4.5%.", "Spin–orbit coupling, which is left out, narrows the least direct gap by 0.12 eV, and may move the onsets by as much. The Abbe number would be lower, with the edge so near to blue light."]}, "run_times": {"this_property": ["HSE06 single point with band energies (20 atoms, 24 k-points, bands at 6 k-points): 26 s on 32 vCPUs (AMD EPYC).", "r²SCAN single point with independent-particle optics, 2 runs (20 atoms, 40 k-points): 28 s (1 k-point for the optics, 34 empty bands) and 11 min (83 empty bands) on 4 vCPUs (AMD EPYC).", "Together these used 58 vCPU-minutes."]}}